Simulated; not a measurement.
{"formula": "Sr2OsH6", "space_group": "Fm-3m", "property": "electric field gradients and quadrupole couplings", "method": {"name": "r²SCAN", "program": "dft", "known_error": "In our tests on 74 crystals, 83 quadrupole couplings of various elements lay typically 10% from the measured ones, and within 25% four times in five, though small ones can be far off."}, "notes": ["The gradients are for atoms at rest. Vzz is the tensor's principal value of largest size. A coupling is the size of eQVzz/h, for the isotope's tabulated quadrupole moment Q (Stone, IAEA, INDC(NDS)-0833, 2021).", "Spin–orbit coupling is left out, which can move the gradients at and beside Os. In our tests it moved some heavy elements' by next to nothing, and Bi's in Bi₂Se₃ by over half.", "Our tests had no ²H.", "The remaining notes are on the crystal's structure and ground state.", "The gap in r²SCAN is typically 20 to 30% too narrow, by our tests.", "With spin–orbit coupling a gap in r²SCAN is usually too narrow, so it needn't be nearer the real one than the gap without."], "structure": {"cell": {"a": 7.617}, "sites": [["Sr", "8c", 0.25, 0.25, 0.25], ["Os", "4a", 0, 0, 0], ["H", "24e", 0.2263, 0, 0]], "relaxed_in": "r²SCAN", "starting_structure": "a calculated one from the Materials Project"}, "values": {"sites": {"Sr": {"Vzz_1e21_V_per_m2": 0.0}, "Os": {"Vzz_1e21_V_per_m2": 0.0}, "H": {"Vzz_1e21_V_per_m2": 1.02, "asymmetry": 0.0, "Vzz_axis": "along ⟨100⟩ (towards a neighbouring Os)", "isotope": "2H", "quadrupole_coupling_size_MHz": 0.07, "highest_NQR_line_MHz": 0.053}}}, "ground_state": {"method": "r²SCAN", "program": "dft", "energy_above_hull_meV_per_atom": 0, "magnetic_order": "none"}, "notes_on_the_results": {"notes": ["Among the atoms of H, Vzz lies along 3 different directions."]}, "run_times": {"this_property": ["r²SCAN single point with electric field gradients (9 atoms, 7×7×7 k-mesh): 3 s on 4 vCPUs (AMD EPYC)."]}}